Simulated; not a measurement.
{"material": "HfPt₃ on Ge(110)", "family": "metallic compounds on silicon and germanium", "design": {"semiconductor": "Ge", "face": "(110)", "contact": "HfPt3"}, "name": "HfPt₃ on Ge(110)", "semiconductor": "Ge", "semiconductor_face": "(110)", "contact": "HfPt3", "contact_structure": "relaxed from COD 1523507", "contact_space_group": "P6_3/mmc", "spin": "none, so any magnetic order is left out", "terminating_element": null, "segregated_element": null, "method": "Periodic cells of alternating semiconductor and contact, each with two interfaces and its own orientation of the contact, which takes the strain. The learned potential PET-MAD chose each cell's endings and arrangement. Our DFT code then relaxed all but the semiconductor's middle in r²SCAN (PAW, 480 eV). A barrier joins r²SCAN's Fermi level to the bulk's HSE06 band edges through the electrostatic potential in that middle, with spin–orbit coupling in the valence edge. It and the interface energy are means of the cell's two interfaces. The interface energy is against the bulk semiconductor and the strained contact, whose strain energy is the learned potential's, at the chemical potentials given, which are in the middle of any range that is left free, and against the pure element for any added atoms. That with no reservoir has each cell at the potentials that favour it least, of those that the two crystals allow. A relaxation has settled once its forces are under 0.12 eV/Å and the next step promises under 0.03 eV, or once they are under 0.35 eV/Å and two steps have gained under 0.03 eV.", "check_against_measurements": {"summary": "This method failed its comparison with measurements on such contacts. Against published barriers of 12 compound contacts on Si and Ge, half of them sputtered nitrides and most with one reading, it was 0.30 eV off (root mean square). The difference between two contacts was 0.36 eV off, which is worse than the 0.26 eV of predicting none, and had the right sign in only 7 of 18 pairs that differ by 0.2 eV or more. Three of the nitrides, including the worst miss, had an amorphous layer at the interface, which the calculation lacks, but it fails without them too. SiGe and interface energies are unchecked. So these values are this method's, and aren't known to be a real contact's.", "properties": {}}, "known_limit": "In the comparison with measurements, six of the seven contacts on Ge whose electron barriers were calculated under 0.35 eV measure 0.49 to 0.60 eV. So a low calculated electron barrier on Ge, or a high one for holes, is probably not a real contact's.", "notes": ["every interface is clean and at 0 K; the search lets the outer 3 to 4 Å of each crystal mix, which for a reactive metal can take up most or all of the contact, as that may be only 11 Å thick", "the search is short and can miss the lowest arrangement, and the barriers have no image lowering or band bending", "the k-mesh is shifted to leave out the zone's centre, so states at a band's very edge aren't sampled; a negative barrier means that the Fermi level lies in the band, and its size is rough", "VASP supplied the band edges' small steps from the k-mesh to the true extrema, and the spin–orbit shift"], "electron_barrier_eV": 0.41, "hole_barrier_eV": 0.24, "hse06_band_gap_eV": 0.65, "interface_energy_J_per_m2": 0.97, "interface_energy_with_no_reservoir_J_per_m2": 1.19, "values_are": "means over the cells", "cells_without_a_result": 0, "barrier_standard_error_eV": 0.1, "barrier_standard_error_is": "from the 0.14 eV by which such a contact's cells usually scatter", "chemical_potentials_against_the_elements_eV": {"Ge": 0.0, "Hf": -2.3, "Pt": -0.77}, "cells": [{"contact_face": "(0001)", "contact_strains_percent": [2.2, 0.2], "area_angstrom2": 113.9, "formula": "Ge130Hf36Pt108", "electron_barrier_eV": 0.49, "hole_barrier_eV": 0.16, "interface_energy_J_per_m2": 1.04, "k_mesh": [6, 2, 1], "largest_force_eV_per_angstrom": 0.059, "relaxation_settled": true, "thickest_mixed_layer_angstrom": 0.0, "contact_atoms": 144, "contact_atoms_over_3.6_angstrom_from_the_semiconductors": 112, "structure_from_the_learned_potential": {"lattice_angstrom": [[0.0, 5.676, 0.0], [-20.067, 0.0, 0.0], [8.968, -2.842, 47.021]], "species": ["Pt", "Pt", "Pt", "Pt", "Pt", "Pt", "Pt", "Pt", "Pt", "Pt", "Pt", "Pt", "Hf", "Hf", "Hf", "Hf", "Hf", "Hf", "Hf", "Hf", "Pt", "Pt", "Pt", "Pt", "Pt", "Pt", "Pt", "Pt", "Pt", "Pt", "Pt", "Pt", "Ge", "Ge", "Ge", "Ge", "Ge", "Ge", "Ge", "Ge", "Ge", "Ge", "Ge", "Ge", "Ge", "Ge", "Ge", "Ge", "Ge", "Ge", "Ge", "Ge", "Ge", "Ge", "Ge", "Ge", "Ge", "Ge", "Ge", "Ge", "Ge", "Ge", "Ge", "Ge", "Ge", "Ge", "Ge", "Ge", "Ge", "Ge", "Ge", "Ge", "Ge", "Ge", "Ge", "Ge", "Ge", "Ge", "Ge", "Ge", "Ge", "Ge", "Ge", "Ge", "Ge", "Ge", "Ge", "Ge", "Ge", "Ge", "Ge", "Ge", "Ge", "Ge", "Ge", "Ge", "Ge", "Ge", "Ge", "Ge", "Ge", "Ge", "Ge", "Ge", "Ge", "Ge", "Ge", "Ge", "Ge", "Ge", "Ge", "Ge", "Ge", "Ge", "Ge", "Ge", "Ge", "Ge", "Ge", "Ge", "Ge", "Ge", "Ge", "Ge", "Ge", "Ge", "Ge", "Ge", "Ge", "Ge", "Ge", "Ge", "Ge", "Ge", "Ge", "Ge", "Ge", "Ge", "Ge", "Ge", "Ge", "Ge", "Ge", "Ge", "Ge", "Ge", "Ge", "Ge", "Ge", "Ge", "Ge", "Ge", "Ge", "Ge", "Ge", "Ge", "Ge", "Ge", "Ge", "Ge", "Ge", "Ge", "Pt", "Pt", "Pt", "Pt", "Pt", "Pt", "Pt", "Pt", "Pt", "Pt", "Pt", "Pt", "Hf", "Hf", "Hf", "Hf", "Hf", "Hf", "Hf", "Hf", "Pt", "Pt", "Pt", "Pt", "Pt", "Pt", "Pt", "Pt", "Pt", "Pt", "Pt", "Pt", "Pt", "Pt", "Pt", "Pt", "Pt", "Pt", "Pt", "Pt", "Pt", "Pt", "Pt", "Pt", "Hf", "Hf", "Hf", "Hf", "Pt", "Pt", "Pt", "Pt", "Pt", "Pt", "Pt", "Pt", "Pt", "Pt", "Pt", "Pt", "Hf", "Hf", "Hf", "Hf", "Pt", "Pt", "Pt", "Pt", "Pt", "Pt", "Pt", "Pt", "Pt", "Pt", "Pt", "Pt", "Hf", "Hf", "Hf", "Hf", "Pt", "Pt", "Pt", "Pt", "Pt", "Pt", "Pt", "Pt", "Hf", "Hf", "Hf", "Hf", "Pt", "Pt", "Pt", "Pt", "Pt", "Pt", "Pt", "Pt", "Pt", "Pt", "Pt", "Pt", "Pt", "Pt", "Pt", "Pt", "Hf", "Hf", "Hf", "Hf"], "cartesian_positions_angstrom": [[-10.323, 3.526, -16.634], [-0.289, 3.573, -16.635], [-2.818, 5.081, -16.638], [-15.339, 0.702, -16.636], [-17.87, 2.162, -16.636], [-12.852, 2.015, -16.638], [-5.304, 0.722, -16.635], [-7.836, 4.934, -16.637], [-7.864, 2.132, -16.615], [-12.879, 4.91, -16.61], [-17.897, 4.965, -16.616], [-2.844, 2.186, -16.614], [-15.363, 3.527, -16.548], [-5.33, 3.572, -16.548], [-0.346, 0.756, -16.538], [-10.38, 0.668, -16.536], [-1.971, 3.722, -14.483], [-12.005, 3.374, -14.48], [-17.026, 0.722, -14.475], [-6.991, 0.699, -14.475], [-19.489, 2.154, -14.301], [-9.508, 2.093, -14.305], [-19.544, 5.009, -14.308], [-14.468, 2.013, -14.303], [-4.433, 5.085, -14.304], [-9.457, 4.947, -14.301], [-14.594, 4.938, -14.27], [-7.032, 3.542, -14.285], [-17.064, 3.556, -14.286], [-4.562, 2.16, -14.268], [-12.039, 0.479, -14.163], [-2.005, 0.944, -14.16], [-15.956, 4.34, -12.139], [-5.926, 2.762, -12.136], [-18.172, 2.692, -12.128], [-8.138, 4.408, -12.128], [-13.968, 2.93, -12.101], [-3.934, 4.166, -12.104], [-10.092, 2.914, -12.07], [-0.059, 4.188, -12.073], [-12.016, 4.635, -12.062], [-1.981, 2.468, -12.058], [-6.007, 1.376, -10.092], [-16.037, 0.041, -10.091], [-14.038, 1.488, -10.07], [-4.008, 5.605, -10.069], [-18.067, 1.376, -10.059], [-8.036, 0.042, -10.058], [-10.03, 1.488, -10.043], [0.003, 5.606, -10.04], [-2.003, 1.314, -9.939], [-12.035, 0.103, -9.939], [-6.023, 2.809, -8.066], [-16.053, 4.284, -8.066], [-18.045, 2.819, -8.053], [-8.01, 4.276, -8.053], [-14.06, 2.847, -8.031], [-4.03, 4.248, -8.03], [-2.009, 2.843, -8.017], [-10.015, 2.858, -8.019], [-12.04, 4.252, -8.017], [-20.049, 4.235, -8.018], [-14.047, 1.419, -6.02], [-10.033, 1.419, -6.02], [-6.02, 1.419, -6.02], [-2.007, 1.419, -6.02], [-18.06, 1.419, -6.02], [-12.04, 0.0, -6.02], [-8.027, 0.0, -6.02], [-4.013, 0.0, -6.02], [0.0, 0.0, -6.02], [-16.053, 0.0, -6.02], [-12.04, 4.257, -4.013], [-8.027, 4.257, -4.013], [-4.013, 4.257, -4.013], [0.0, 4.257, -4.013], [-16.053, 4.257, -4.013], [-10.033, 2.838, -4.013], [-6.02, 2.838, -4.013], [-2.007, 2.838, -4.013], [-18.06, 2.838, -4.013], [-14.047, 2.838, -4.013], [-10.033, 1.419, -2.007], [-6.02, 1.419, -2.007], [-2.007, 1.419, -2.007], [-18.06, 1.419, -2.007], [-14.047, 1.419, -2.007], [-8.027, 0.0, -2.007], [-4.013, 0.0, -2.007], [0.0, 0.0, -2.007], [-16.053, 0.0, -2.007], [-12.04, 0.0, -2.007], [-8.027, 4.257, 0.0], [-4.013, 4.257, 0.0], [0.0, 4.257, 0.0], [-16.053, 4.257, 0.0], [-12.04, 4.257, 0.0], [-6.02, 2.838, 0.0], [-2.007, 2.838, 0.0], [-18.06, 2.838, 0.0], [-14.047, 2.838, 0.0], [-10.033, 2.838, 0.0], [-6.02, 1.419, 2.007], [-2.007, 1.419, 2.007], [-18.06, 1.419, 2.007], [-14.047, 1.419, 2.007], [-10.033, 1.419, 2.007], [-4.013, 0.0, 2.007], [0.0, 0.0, 2.007], [-16.053, 0.0, 2.007], [-12.04, 0.0, 2.007], [-8.027, 0.0, 2.007], [-4.013, 4.257, 4.013], [0.0, 4.257, 4.013], [-16.053, 4.257, 4.013], [-12.04, 4.257, 4.013], [-8.027, 4.257, 4.013], [-2.007, 2.838, 4.013], [-18.06, 2.838, 4.013], [-14.047, 2.838, 4.013], [-10.033, 2.838, 4.013], [-6.02, 2.838, 4.013], [-2.007, 1.419, 6.02], [-18.06, 1.419, 6.02], [-14.047, 1.419, 6.02], [-10.033, 1.419, 6.02], [-6.02, 1.419, 6.02], [0.0, 0.0, 6.02], [-16.053, 0.0, 6.02], [-12.04, 0.0, 6.02], [-8.027, 0.0, 6.02], [-4.013, 0.0, 6.02], [-0.017, 4.235, 8.017], [-8.024, 4.25, 8.016], [-10.049, 2.855, 8.021], [-16.036, 4.248, 8.031], [-18.057, 2.843, 8.017], [-6.004, 2.844, 8.033], [-12.052, 4.275, 8.052], [-2.022, 2.818, 8.053], [-4.012, 4.283, 8.066], [-14.043, 2.811, 8.066], [-8.032, 0.097, 9.939], [-18.064, 1.315, 9.94], [-0.0, 5.602, 10.04], [-10.034, 1.484, 10.045], [-12.031, 0.039, 10.058], [-1.998, 1.371, 10.057], [-16.058, 5.608, 10.068], [-6.026, 1.479, 10.069], [-4.024, 0.033, 10.093], [-14.056, 1.378, 10.09], [-8.05, 4.628, 12.064], [-18.086, 2.464, 12.063], [-20.011, 4.181, 12.071], [-9.977, 2.91, 12.073], [-16.134, 4.165, 12.098], [-6.107, 2.919, 12.099], [-1.899, 2.686, 12.125], [-11.93, 4.407, 12.129], [-4.118, 4.326, 12.138], [-14.152, 2.755, 12.14], [-8.038, 0.473, 14.162], [-18.072, 0.938, 14.156], [-13.039, 3.529, 14.279], [-15.517, 2.149, 14.264], [-5.482, 4.933, 14.268], [-3.01, 3.552, 14.281], [-0.534, 5.002, 14.301], [-5.612, 2.007, 14.301], [-0.589, 2.146, 14.299], [-10.565, 2.083, 14.303], [-15.644, 5.075, 14.304], [-10.619, 4.94, 14.3], [-13.088, 0.691, 14.477], [-3.053, 0.717, 14.476], [-18.108, 3.719, 14.485], [-8.073, 3.369, 14.484], [-19.732, 0.749, 16.538], [-9.698, 0.662, 16.538], [-4.715, 3.52, 16.548], [-14.748, 3.566, 16.547], [-17.232, 2.179, 16.61], [-12.212, 2.126, 16.611], [-2.18, 4.961, 16.611], [-7.198, 4.906, 16.611], [-4.739, 0.695, 16.632], [-14.773, 0.716, 16.632], [-12.24, 4.927, 16.634], [-7.224, 2.011, 16.636], [-2.206, 2.158, 16.634], [-17.258, 5.075, 16.637], [-19.788, 3.567, 16.633], [-9.754, 3.52, 16.633], [-10.563, 2.1, 18.91], [-5.543, 4.944, 18.914], [-0.536, 2.132, 18.915], [-15.585, 4.97, 18.923], [-13.086, 3.528, 18.912], [-8.066, 0.667, 18.924], [-3.052, 3.56, 18.912], [-18.1, 0.745, 18.924], [-15.576, 2.14, 18.916], [-10.568, 4.953, 18.918], [-5.552, 2.115, 18.926], [-0.529, 4.984, 18.914], [-13.075, 0.697, 18.948], [-8.059, 3.517, 18.942], [-3.042, 0.716, 18.948], [-18.093, 3.572, 18.942], [-13.93, 4.943, 21.218], [-8.916, 2.091, 21.216], [-3.898, 4.939, 21.218], [-18.95, 2.118, 21.219], [-13.932, 2.147, 21.219], [-8.916, 4.967, 21.22], [-3.897, 2.143, 21.219], [-18.95, 4.995, 21.218], [-16.401, 3.556, 21.219], [-11.383, 0.701, 21.218], [-6.368, 3.533, 21.219], [-1.35, 0.712, 21.218], [-11.419, 3.536, 21.202], [-6.403, 0.694, 21.208], [-1.385, 3.552, 21.202], [-16.436, 0.718, 21.207], [-15.586, 2.131, 23.505], [-10.569, 4.961, 23.507], [-5.552, 2.116, 23.509], [-0.536, 4.962, 23.507], [-13.078, 3.549, 23.508], [-8.063, 0.701, 23.509], [-3.044, 3.539, 23.508], [-18.096, 0.711, 23.509], [-10.57, 2.124, 23.509], [-5.553, 4.954, 23.508], [-0.536, 2.124, 23.51], [-15.586, 4.969, 23.511], [-13.078, 0.712, 23.513], [-8.062, 3.539, 23.513], [-3.044, 0.701, 23.513], [-18.096, 3.55, 23.513], [-12.224, 4.957, 25.797], [-7.209, 2.102, 25.799], [-2.192, 4.93, 25.8], [-17.244, 2.106, 25.799], [-9.758, 3.55, 25.8], [-4.74, 0.695, 25.8], [-19.792, 3.538, 25.8], [-14.774, 0.718, 25.8], [-14.742, 3.556, 25.812], [-9.726, 0.713, 25.816], [-4.708, 3.532, 25.812], [-19.759, 0.699, 25.817], [-12.226, 2.158, 25.802], [-7.211, 4.982, 25.801], [-2.192, 2.131, 25.8], [-17.244, 4.986, 25.8], [-10.575, 2.147, 28.104], [-5.552, 4.954, 28.092], [-0.536, 2.117, 28.101], [-15.594, 4.979, 28.101], [-13.072, 3.583, 28.093], [-8.053, 0.722, 28.104], [-3.038, 3.506, 28.094], [-18.086, 0.692, 28.105], [-15.585, 2.133, 28.094], [-10.568, 4.971, 28.102], [-5.56, 2.107, 28.104], [-0.541, 4.94, 28.107], [-13.082, 0.734, 28.083], [-8.066, 3.555, 28.077], [-3.048, 0.68, 28.084], [-18.099, 3.536, 28.077]]}, "structure_relaxed_in_r2scan": {"lattice_angstrom": [[0.0, 5.676, 0.0], [-20.067, 0.0, 0.0], [8.964, -2.845, 46.95]], "species": ["Pt", "Pt", "Pt", "Pt", "Pt", "Pt", "Pt", "Pt", "Pt", "Pt", "Pt", "Pt", "Hf", "Hf", "Hf", "Hf", "Hf", "Hf", "Hf", "Hf", "Pt", "Pt", "Pt", "Pt", "Pt", "Pt", "Pt", "Pt", "Pt", "Pt", "Pt", "Pt", "Ge", "Ge", "Ge", "Ge", "Ge", "Ge", "Ge", "Ge", "Ge", "Ge", "Ge", "Ge", "Ge", "Ge", "Ge", "Ge", "Ge", "Ge", "Ge", "Ge", "Ge", "Ge", "Ge", "Ge", "Ge", "Ge", "Ge", "Ge", "Ge", "Ge", "Ge", "Ge", "Ge", "Ge", "Ge", "Ge", "Ge", "Ge", "Ge", "Ge", "Ge", "Ge", "Ge", "Ge", "Ge", "Ge", "Ge", "Ge", "Ge", "Ge", "Ge", "Ge", "Ge", "Ge", "Ge", "Ge", "Ge", "Ge", "Ge", "Ge", "Ge", "Ge", "Ge", "Ge", "Ge", "Ge", "Ge", "Ge", "Ge", "Ge", "Ge", "Ge", "Ge", "Ge", "Ge", "Ge", "Ge", "Ge", "Ge", "Ge", "Ge", "Ge", "Ge", "Ge", "Ge", "Ge", "Ge", "Ge", "Ge", "Ge", "Ge", "Ge", "Ge", "Ge", "Ge", "Ge", "Ge", "Ge", "Ge", "Ge", "Ge", "Ge", "Ge", "Ge", "Ge", "Ge", "Ge", "Ge", "Ge", "Ge", "Ge", "Ge", "Ge", "Ge", "Ge", "Ge", "Ge", "Ge", "Ge", "Ge", "Ge", "Ge", "Ge", "Ge", "Ge", "Ge", "Ge", "Ge", "Ge", "Ge", "Pt", "Pt", "Pt", "Pt", "Pt", "Pt", "Pt", "Pt", "Pt", "Pt", "Pt", "Pt", "Hf", "Hf", "Hf", "Hf", "Hf", "Hf", "Hf", "Hf", "Pt", "Pt", "Pt", "Pt", "Pt", "Pt", "Pt", "Pt", "Pt", "Pt", "Pt", "Pt", "Pt", "Pt", "Pt", "Pt", "Pt", "Pt", "Pt", "Pt", "Pt", "Pt", "Pt", "Pt", "Hf", "Hf", "Hf", "Hf", "Pt", "Pt", "Pt", "Pt", "Pt", "Pt", "Pt", "Pt", "Pt", "Pt", "Pt", "Pt", "Hf", "Hf", "Hf", "Hf", "Pt", "Pt", "Pt", "Pt", "Pt", "Pt", "Pt", "Pt", "Pt", "Pt", "Pt", "Pt", "Hf", "Hf", "Hf", "Hf", "Pt", "Pt", "Pt", "Pt", "Pt", "Pt", "Pt", "Pt", "Hf", "Hf", "Hf", "Hf", "Pt", "Pt", "Pt", "Pt", "Pt", "Pt", "Pt", "Pt", "Pt", "Pt", "Pt", "Pt", "Pt", "Pt", "Pt", "Pt", "Hf", "Hf", "Hf", "Hf"], "cartesian_positions_angstrom": [[-10.315, 3.526, -16.606], [-0.282, 3.575, -16.606], [-2.821, 5.09, -16.595], [-15.338, 0.699, -16.597], [-17.872, 2.18, -16.595], [-12.854, 2.012, -16.595], [-5.305, 0.726, -16.597], [-7.839, 4.921, -16.595], [-7.862, 2.149, -16.578], [-12.878, 4.928, -16.59], [-17.895, 4.952, -16.577], [-2.845, 2.174, -16.59], [-15.337, 3.524, -16.515], [-5.304, 3.578, -16.514], [-0.333, 0.748, -16.491], [-10.366, 0.677, -16.491], [-2.002, 3.72, -14.457], [-12.036, 3.381, -14.458], [-17.045, 0.72, -14.434], [-7.011, 0.705, -14.434], [-19.529, 2.154, -14.295], [-9.505, 2.107, -14.288], [-19.538, 4.994, -14.288], [-14.501, 2.018, -14.28], [-4.467, 5.084, -14.279], [-9.496, 4.948, -14.295], [-14.575, 4.93, -14.284], [-7.018, 3.549, -14.239], [-17.051, 3.552, -14.238], [-4.542, 2.172, -14.283], [-12.046, 0.53, -14.145], [-2.013, 0.895, -14.147], [-15.918, 4.357, -12.127], [-5.888, 2.746, -12.126], [-18.156, 2.699, -12.102], [-8.121, 4.401, -12.101], [-13.965, 2.915, -12.066], [-3.932, 4.184, -12.066], [-10.076, 2.936, -12.037], [-0.043, 4.165, -12.037], [-12.018, 4.633, -12.051], [-1.985, 2.469, -12.05], [-6.012, 1.373, -10.083], [-16.044, 0.049, -10.082], [-14.028, 1.47, -10.055], [-3.996, 5.628, -10.054], [-18.064, 1.385, -10.042], [-8.032, 0.038, -10.041], [-10.041, 1.472, -10.042], [-0.008, 5.628, -10.041], [-2.003, 1.344, -9.922], [-12.035, 0.08, -9.922], [-6.018, 2.816, -8.066], [-16.051, 4.279, -8.067], [-18.048, 2.833, -8.044], [-8.015, 4.263, -8.044], [-14.063, 2.843, -8.027], [-4.031, 4.253, -8.028], [-2.007, 2.864, -8.005], [-10.013, 2.85, -8.019], [-12.039, 4.233, -8.006], [-20.047, 4.246, -8.02], [-14.047, 1.419, -6.02], [-10.033, 1.419, -6.02], [-6.02, 1.419, -6.02], [-2.007, 1.419, -6.02], [-18.06, 1.419, -6.02], [-12.04, 0.0, -6.02], [-8.027, 0.0, -6.02], [-4.013, 0.0, -6.02], [0.0, 0.0, -6.02], [-16.053, 0.0, -6.02], [-12.04, 4.257, -4.013], [-8.027, 4.257, -4.013], [-4.013, 4.257, -4.013], [0.0, 4.257, -4.013], [-16.053, 4.257, -4.013], [-10.033, 2.838, -4.013], [-6.02, 2.838, -4.013], [-2.007, 2.838, -4.013], [-18.06, 2.838, -4.013], [-14.047, 2.838, -4.013], [-10.033, 1.419, -2.007], [-6.02, 1.419, -2.007], [-2.007, 1.419, -2.007], [-18.06, 1.419, -2.007], [-14.047, 1.419, -2.007], [-8.027, 0.0, -2.007], [-4.013, 0.0, -2.007], [0.0, 0.0, -2.007], [-16.053, 0.0, -2.007], [-12.04, 0.0, -2.007], [-8.027, 4.257, 0.0], [-4.013, 4.257, 0.0], [0.0, 4.257, 0.0], [-16.053, 4.257, 0.0], [-12.04, 4.257, 0.0], [-6.02, 2.838, 0.0], [-2.007, 2.838, 0.0], [-18.06, 2.838, 0.0], [-14.047, 2.838, 0.0], [-10.033, 2.838, 0.0], [-6.02, 1.419, 2.007], [-2.007, 1.419, 2.007], [-18.06, 1.419, 2.007], [-14.047, 1.419, 2.007], [-10.033, 1.419, 2.007], [-4.013, 0.0, 2.007], [0.0, 0.0, 2.007], [-16.053, 0.0, 2.007], [-12.04, 0.0, 2.007], [-8.027, 0.0, 2.007], [-4.013, 4.257, 4.013], [0.0, 4.257, 4.013], [-16.053, 4.257, 4.013], [-12.04, 4.257, 4.013], [-8.027, 4.257, 4.013], [-2.007, 2.838, 4.013], [-18.06, 2.838, 4.013], [-14.047, 2.838, 4.013], [-10.033, 2.838, 4.013], [-6.02, 2.838, 4.013], [-2.007, 1.419, 6.02], [-18.06, 1.419, 6.02], [-14.047, 1.419, 6.02], [-10.033, 1.419, 6.02], [-6.02, 1.419, 6.02], [0.0, 0.0, 6.02], [-16.053, 0.0, 6.02], [-12.04, 0.0, 6.02], [-8.027, 0.0, 6.02], [-4.013, 0.0, 6.02], [-0.02, 4.246, 8.024], [-8.026, 4.231, 8.009], [-10.053, 2.846, 8.025], [-16.036, 4.253, 8.032], [-18.06, 2.862, 8.01], [-6.003, 2.839, 8.033], [-12.051, 4.262, 8.048], [-2.018, 2.83, 8.049], [-4.016, 4.278, 8.07], [-14.048, 2.815, 8.07], [-8.03, 0.072, 9.932], [-18.064, 1.343, 9.932], [0.008, 5.624, 10.05], [-10.025, 1.466, 10.05], [-12.036, 0.032, 10.052], [-2.002, 1.383, 10.052], [-16.071, 5.626, 10.063], [-6.038, 1.465, 10.064], [-4.021, 0.042, 10.092], [-14.053, 1.373, 10.091], [-8.049, 4.625, 12.065], [-18.082, 2.465, 12.064], [-20.025, 4.163, 12.052], [-9.992, 2.926, 12.052], [-16.136, 4.182, 12.079], [-6.104, 2.907, 12.08], [-1.912, 2.696, 12.116], [-11.942, 4.397, 12.119], [-4.152, 4.351, 12.142], [-14.188, 2.734, 12.145], [-8.026, 0.52, 14.163], [-18.06, 0.891, 14.164], [-13.052, 3.541, 14.254], [-15.528, 2.163, 14.303], [-5.495, 4.923, 14.302], [-3.02, 3.545, 14.256], [-0.533, 4.987, 14.307], [-5.573, 2.011, 14.298], [-0.545, 2.147, 14.314], [-10.566, 2.1, 14.306], [-15.607, 5.077, 14.297], [-10.577, 4.94, 14.315], [-13.061, 0.698, 14.457], [-3.027, 0.713, 14.457], [-18.07, 3.712, 14.478], [-8.037, 3.375, 14.478], [-19.74, 0.742, 16.513], [-9.706, 0.67, 16.513], [-4.735, 3.517, 16.536], [-14.768, 3.57, 16.536], [-17.227, 2.167, 16.613], [-12.21, 2.142, 16.599], [-2.176, 4.945, 16.6], [-7.194, 4.921, 16.613], [-4.734, 0.693, 16.62], [-14.768, 0.718, 16.62], [-12.234, 4.914, 16.618], [-7.218, 2.006, 16.618], [-2.2, 2.174, 16.618], [-17.252, 5.082, 16.618], [-19.79, 3.568, 16.629], [-9.757, 3.519, 16.629], [-10.564, 2.102, 18.897], [-5.539, 4.947, 18.898], [-0.537, 2.134, 18.897], [-15.592, 4.971, 18.906], [-13.084, 3.527, 18.894], [-8.07, 0.668, 18.904], [-3.051, 3.559, 18.894], [-18.104, 0.744, 18.904], [-15.573, 2.14, 18.898], [-10.571, 4.953, 18.897], [-5.559, 2.116, 18.905], [-0.531, 4.985, 18.897], [-13.074, 0.696, 18.94], [-8.06, 3.514, 18.933], [-3.041, 0.715, 18.939], [-18.094, 3.573, 18.933], [-13.932, 4.934, 21.194], [-8.917, 2.078, 21.198], [-3.899, 4.929, 21.202], [-18.952, 2.112, 21.199], [-13.932, 2.158, 21.202], [-8.918, 4.976, 21.199], [-3.899, 2.154, 21.194], [-18.95, 5.009, 21.198], [-16.392, 3.552, 21.198], [-11.374, 0.699, 21.198], [-6.359, 3.534, 21.198], [-1.341, 0.712, 21.198], [-11.4, 3.537, 21.186], [-6.386, 0.695, 21.191], [-1.366, 3.55, 21.186], [-16.419, 0.717, 21.191], [-15.589, 2.135, 23.488], [-10.57, 4.963, 23.491], [-5.551, 2.115, 23.493], [-0.537, 4.962, 23.491], [-13.077, 3.552, 23.49], [-8.063, 0.698, 23.491], [-3.044, 3.536, 23.49], [-18.096, 0.714, 23.491], [-10.57, 2.125, 23.49], [-5.556, 4.953, 23.488], [-0.537, 2.125, 23.49], [-15.584, 4.973, 23.493], [-13.078, 0.713, 23.491], [-8.061, 3.536, 23.49], [-3.045, 0.698, 23.491], [-18.095, 3.551, 23.491], [-12.222, 4.95, 25.781], [-7.208, 2.091, 25.778], [-2.19, 4.916, 25.783], [-17.241, 2.096, 25.786], [-9.766, 3.55, 25.782], [-4.748, 0.697, 25.782], [-19.799, 3.537, 25.783], [-14.781, 0.715, 25.782], [-14.754, 3.555, 25.788], [-9.741, 0.712, 25.793], [-4.721, 3.532, 25.788], [-19.774, 0.699, 25.793], [-12.223, 2.172, 25.782], [-7.208, 4.992, 25.786], [-2.188, 2.138, 25.781], [-17.241, 4.997, 25.778], [-10.576, 2.148, 28.081], [-5.548, 4.954, 28.072], [-0.536, 2.116, 28.08], [-15.601, 4.979, 28.08], [-13.07, 3.582, 28.073], [-8.056, 0.722, 28.084], [-3.037, 3.505, 28.074], [-18.089, 0.69, 28.084], [-15.582, 2.134, 28.072], [-10.57, 4.972, 28.08], [-5.568, 2.109, 28.079], [-0.543, 4.94, 28.08], [-13.08, 0.736, 28.045], [-8.067, 3.553, 28.039], [-3.047, 0.676, 28.045], [-18.1, 3.535, 28.039]]}}, {"contact_face": "(10-11)", "contact_strains_percent": [0.2, -4.2], "area_angstrom2": 113.9, "formula": "Ge130Hf26Pt86", "electron_barrier_eV": 0.33, "hole_barrier_eV": 0.33, "interface_energy_J_per_m2": 0.9, "k_mesh": [6, 2, 1], "largest_force_eV_per_angstrom": 0.059, "relaxation_settled": true, "thickest_mixed_layer_angstrom": 0.0, "contact_atoms": 112, "contact_atoms_over_3.6_angstrom_from_the_semiconductors": 76, "structure_from_the_learned_potential": {"lattice_angstrom": [[0.0, 5.676, 0.0], [-20.067, 0.0, 0.0], [8.471, -0.006, 41.693]], "species": ["Hf", "Hf", "Pt", "Pt", "Pt", "Pt", "Pt", "Pt", "Hf", "Hf", "Pt", "Pt", "Pt", "Pt", "Hf", "Hf", "Pt", "Pt", "Hf", "Hf", "Pt", "Pt", "Pt", "Pt", "Pt", "Pt", "Pt", "Pt", "Pt", "Pt", "Pt", "Pt", "Ge", "Ge", "Ge", "Ge", "Ge", "Ge", "Ge", "Ge", "Ge", "Ge", "Ge", "Ge", "Ge", "Ge", "Ge", "Ge", "Ge", "Ge", "Ge", "Ge", "Ge", "Ge", "Ge", "Ge", "Ge", "Ge", "Ge", "Ge", "Ge", "Ge", "Ge", "Ge", "Ge", "Ge", "Ge", "Ge", "Ge", "Ge", "Ge", "Ge", "Ge", "Ge", "Ge", "Ge", "Ge", "Ge", "Ge", "Ge", "Ge", "Ge", "Ge", "Ge", "Ge", "Ge", "Ge", "Ge", "Ge", "Ge", "Ge", "Ge", "Ge", "Ge", "Ge", "Ge", "Ge", "Ge", "Ge", "Ge", "Ge", "Ge", "Ge", "Ge", "Ge", "Ge", "Ge", "Ge", "Ge", "Ge", "Ge", "Ge", "Ge", "Ge", "Ge", "Ge", "Ge", "Ge", "Ge", "Ge", "Ge", "Ge", "Ge", "Ge", "Ge", "Ge", "Ge", "Ge", "Ge", "Ge", "Ge", "Ge", "Ge", "Ge", "Ge", "Ge", "Ge", "Ge", "Ge", "Ge", "Ge", "Ge", "Ge", "Ge", "Ge", "Ge", "Ge", "Ge", "Ge", "Ge", "Ge", "Ge", "Ge", "Ge", "Ge", "Ge", "Ge", "Ge", "Ge", "Ge", "Ge", "Ge", "Pt", "Pt", "Pt", "Pt", "Pt", "Pt", "Pt", "Pt", "Pt", "Pt", "Pt", "Pt", "Hf", "Hf", "Pt", "Pt", "Hf", "Hf", "Pt", "Pt", "Pt", "Pt", "Hf", "Hf", "Pt", "Pt", "Pt", "Pt", "Pt", "Pt", "Hf", "Hf", "Pt", "Pt", "Pt", "Pt", "Pt", "Pt", "Pt", "Pt", "Pt", "Pt", "Hf", "Hf", "Pt", "Pt", "Pt", "Pt", "Pt", "Pt", "Hf", "Hf", "Pt", "Pt", "Pt", "Pt", "Hf", "Hf", "Pt", "Pt", "Hf", "Hf", "Pt", "Pt", "Pt", "Pt", "Pt", "Pt", "Pt", "Pt", "Pt", "Pt", "Pt", "Pt", "Hf", "Hf", "Pt", "Pt", "Pt", "Pt"], "cartesian_positions_angstrom": [[-10.768, 5.007, -16.763], [-0.735, 2.09, -16.761], [-10.783, 2.15, -16.841], [-0.749, 4.945, -16.84], [-3.085, 3.516, -16.47], [-13.118, 3.579, -16.469], [-13.098, 0.753, -16.456], [-3.064, 0.668, -16.456], [-8.086, 2.114, -16.378], [-18.119, 4.985, -16.376], [-8.106, 5.001, -16.405], [-18.14, 2.098, -16.403], [-15.416, 5.016, -16.061], [-5.383, 2.078, -16.061], [-15.448, 2.166, -16.004], [-5.416, 4.931, -16.005], [-9.683, 3.61, -14.601], [-19.714, 3.484, -14.594], [-11.997, 2.169, -14.363], [-1.966, 4.927, -14.364], [-12.046, 5.021, -14.25], [-2.013, 2.073, -14.247], [-19.731, 0.664, -14.195], [-9.696, 0.752, -14.194], [-17.029, 0.756, -14.17], [-6.995, 0.662, -14.168], [-17.044, 3.571, -14.15], [-7.013, 3.523, -14.154], [-4.322, 3.416, -13.873], [-14.356, 3.68, -13.868], [-14.294, 0.766, -13.824], [-4.261, 0.653, -13.822], [-18.45, 2.212, -12.64], [-8.419, 4.877, -12.636], [-5.888, 2.065, -12.474], [-15.922, 5.032, -12.472], [-9.915, 2.494, -12.255], [-19.965, 4.604, -12.253], [-11.898, 4.063, -12.02], [-1.876, 3.033, -12.017], [-13.732, 2.275, -11.993], [-3.709, 4.818, -11.991], [-18.049, 1.538, -10.183], [-8.014, 5.559, -10.182], [-6.095, 1.444, -10.086], [-16.128, 5.653, -10.084], [-9.968, 1.339, -10.049], [-20.003, 0.083, -10.048], [-1.97, 1.524, -10.026], [-12.001, 5.573, -10.026], [-14.066, 1.27, -9.855], [-4.033, 0.152, -9.853], [-18.073, 2.829, -8.068], [-8.038, 4.267, -8.069], [-6.05, 2.846, -8.054], [-10.004, 2.79, -8.052], [-16.084, 4.249, -8.054], [-20.038, 4.304, -8.053], [-14.046, 2.852, -7.999], [-1.967, 2.884, -8.0], [-4.012, 4.244, -7.998], [-11.999, 4.21, -8.0], [-14.047, 1.419, -6.02], [-10.033, 1.419, -6.02], [-6.02, 1.419, -6.02], [-2.007, 1.419, -6.02], [-18.06, 1.419, -6.02], [-12.04, 0.0, -6.02], [-8.027, 0.0, -6.02], [-4.013, 0.0, -6.02], [0.0, 0.0, -6.02], [-16.053, 0.0, -6.02], [-12.04, 4.257, -4.013], [-8.027, 4.257, -4.013], [-4.013, 4.257, -4.013], [0.0, 4.257, -4.013], [-16.053, 4.257, -4.013], [-10.033, 2.838, -4.013], [-6.02, 2.838, -4.013], [-2.007, 2.838, -4.013], [-18.06, 2.838, -4.013], [-14.047, 2.838, -4.013], [-10.033, 1.419, -2.007], [-6.02, 1.419, -2.007], [-2.007, 1.419, -2.007], [-18.06, 1.419, -2.007], [-14.047, 1.419, -2.007], [-8.027, 0.0, -2.007], [-4.013, 0.0, -2.007], [0.0, 0.0, -2.007], [-16.053, 0.0, -2.007], [-12.04, 0.0, -2.007], [-8.027, 4.257, 0.0], [-4.013, 4.257, 0.0], [0.0, 4.257, 0.0], [-16.053, 4.257, 0.0], [-12.04, 4.257, 0.0], [-6.02, 2.838, 0.0], [-2.007, 2.838, 0.0], [-18.06, 2.838, 0.0], [-14.047, 2.838, 0.0], [-10.033, 2.838, 0.0], [-6.02, 1.419, 2.007], [-2.007, 1.419, 2.007], [-18.06, 1.419, 2.007], [-14.047, 1.419, 2.007], [-10.033, 1.419, 2.007], [-4.013, 0.0, 2.007], [0.0, 0.0, 2.007], [-16.053, 0.0, 2.007], [-12.04, 0.0, 2.007], [-8.027, 0.0, 2.007], [-4.013, 4.257, 4.013], [0.0, 4.257, 4.013], [-16.053, 4.257, 4.013], [-12.04, 4.257, 4.013], [-8.027, 4.257, 4.013], [-2.007, 2.838, 4.013], [-18.06, 2.838, 4.013], [-14.047, 2.838, 4.013], [-10.033, 2.838, 4.013], [-6.02, 2.838, 4.013], [-2.007, 1.419, 6.02], [-18.06, 1.419, 6.02], [-14.047, 1.419, 6.02], [-10.033, 1.419, 6.02], [-6.02, 1.419, 6.02], [0.0, 0.0, 6.02], [-16.053, 0.0, 6.02], [-12.04, 0.0, 6.02], [-8.027, 0.0, 6.02], [-4.013, 0.0, 6.02], [-8.025, 4.24, 7.995], [-0.04, 4.206, 7.997], [-10.073, 2.885, 7.998], [-18.059, 2.852, 7.998], [-12.068, 4.305, 8.053], [-16.02, 4.251, 8.056], [-2.037, 2.788, 8.053], [-5.989, 2.841, 8.056], [-4.003, 4.264, 8.07], [-14.034, 2.83, 8.07], [-8.006, 0.146, 9.85], [-18.04, 1.266, 9.85], [-0.036, 5.568, 10.02], [-10.067, 1.521, 10.022], [-12.1, 0.083, 10.05], [-2.07, 1.334, 10.049], [-15.978, 5.654, 10.087], [-5.946, 1.434, 10.085], [-4.023, 5.552, 10.185], [-14.054, 1.538, 10.185], [-8.33, 4.819, 11.99], [-18.375, 2.26, 11.993], [-0.127, 4.064, 12.017], [-10.161, 3.028, 12.017], [-12.131, 4.612, 12.256], [-2.101, 2.479, 12.258], [-6.163, 2.056, 12.471], [-16.196, 5.028, 12.472], [-13.673, 2.199, 12.646], [-3.637, 4.881, 12.642], [-7.795, 0.648, 13.826], [-17.831, 0.755, 13.828], [-17.769, 3.675, 13.866], [-7.737, 3.405, 13.864], [-15.082, 3.566, 14.146], [-5.048, 3.517, 14.148], [-5.063, 0.657, 14.169], [-15.097, 0.75, 14.172], [-12.394, 0.656, 14.202], [-2.362, 0.754, 14.197], [-10.046, 2.066, 14.247], [-0.013, 5.017, 14.249], [-10.09, 4.919, 14.365], [-0.057, 2.166, 14.365], [-2.379, 3.61, 14.587], [-12.412, 3.476, 14.584], [-16.677, 2.161, 16.009], [-6.644, 4.924, 16.008], [-16.706, 5.009, 16.058], [-6.673, 2.074, 16.058], [-3.95, 4.997, 16.399], [-13.984, 2.091, 16.401], [-3.969, 2.112, 16.377], [-14.002, 4.976, 16.378], [-8.992, 0.662, 16.454], [-19.025, 0.747, 16.456], [-8.97, 3.509, 16.469], [-19.005, 3.575, 16.468], [-1.274, 2.147, 16.835], [-11.307, 4.938, 16.835], [-11.323, 2.084, 16.763], [-1.29, 5.0, 16.766], [-15.594, 3.54, 18.239], [-5.562, 0.671, 18.251], [-15.595, 0.735, 18.253], [-5.56, 3.543, 18.24], [-12.911, 0.69, 18.618], [-2.882, 3.556, 18.621], [-12.914, 3.528, 18.621], [-2.877, 0.718, 18.618], [-7.886, 4.945, 18.655], [-17.919, 2.14, 18.655], [-7.887, 2.107, 18.665], [-17.92, 4.981, 18.666], [-10.222, 0.669, 19.013], [-0.189, 3.55, 19.012], [-10.224, 3.536, 19.012], [-0.191, 0.741, 19.013], [-14.528, 2.116, 20.421], [-4.496, 4.968, 20.42], [-14.519, 4.956, 20.465], [-4.486, 2.128, 20.465], [-11.827, 4.946, 20.845], [-1.794, 2.14, 20.844], [-6.81, 3.543, 20.845], [-16.843, 0.705, 20.845], [-11.826, 2.111, 20.847], [-1.793, 4.978, 20.846], [-6.809, 0.705, 20.847], [-16.842, 3.542, 20.847], [-9.137, 4.956, 21.229], [-19.17, 2.128, 21.228], [-9.122, 2.118, 21.27], [-19.155, 4.968, 21.269], [-13.429, 0.668, 22.676], [-3.396, 3.55, 22.676], [-13.428, 3.533, 22.679], [-3.396, 0.739, 22.677], [-10.739, 3.529, 23.069], [-0.709, 0.718, 23.07], [-10.741, 0.691, 23.071], [-0.704, 3.555, 23.068], [-5.733, 2.14, 23.038], [-15.766, 4.944, 23.038], [-5.732, 4.981, 23.03], [-15.764, 2.107, 23.029], [-8.057, 3.541, 23.452], [-18.088, 0.672, 23.436], [-8.058, 0.739, 23.438], [-18.092, 3.544, 23.452]]}, "structure_relaxed_in_r2scan": {"lattice_angstrom": [[0.0, 5.676, 0.0], [-20.067, 0.0, 0.0], [8.487, -0.003, 41.569]], "species": ["Hf", "Hf", "Pt", "Pt", "Pt", "Pt", "Pt", "Pt", "Hf", "Hf", "Pt", "Pt", "Pt", "Pt", "Hf", "Hf", "Pt", "Pt", "Hf", "Hf", "Pt", "Pt", "Pt", "Pt", "Pt", "Pt", "Pt", "Pt", "Pt", "Pt", "Pt", "Pt", "Ge", "Ge", "Ge", "Ge", "Ge", "Ge", "Ge", "Ge", "Ge", "Ge", "Ge", "Ge", "Ge", "Ge", "Ge", "Ge", "Ge", "Ge", "Ge", "Ge", "Ge", "Ge", "Ge", "Ge", "Ge", "Ge", "Ge", "Ge", "Ge", "Ge", "Ge", "Ge", "Ge", "Ge", "Ge", "Ge", "Ge", "Ge", "Ge", "Ge", "Ge", "Ge", "Ge", "Ge", "Ge", "Ge", "Ge", "Ge", "Ge", "Ge", "Ge", "Ge", "Ge", "Ge", "Ge", "Ge", "Ge", "Ge", "Ge", "Ge", "Ge", "Ge", "Ge", "Ge", "Ge", "Ge", "Ge", "Ge", "Ge", "Ge", "Ge", "Ge", "Ge", "Ge", "Ge", "Ge", "Ge", "Ge", "Ge", "Ge", "Ge", "Ge", "Ge", "Ge", "Ge", "Ge", "Ge", "Ge", "Ge", "Ge", "Ge", "Ge", "Ge", "Ge", "Ge", "Ge", "Ge", "Ge", "Ge", "Ge", "Ge", "Ge", "Ge", "Ge", "Ge", "Ge", "Ge", "Ge", "Ge", "Ge", "Ge", "Ge", "Ge", "Ge", "Ge", "Ge", "Ge", "Ge", "Ge", "Ge", "Ge", "Ge", "Ge", "Ge", "Ge", "Ge", "Ge", "Ge", "Ge", "Ge", "Pt", "Pt", "Pt", "Pt", "Pt", "Pt", "Pt", "Pt", "Pt", "Pt", "Pt", "Pt", "Hf", "Hf", "Pt", "Pt", "Hf", "Hf", "Pt", "Pt", "Pt", "Pt", "Hf", "Hf", "Pt", "Pt", "Pt", "Pt", "Pt", "Pt", "Hf", "Hf", "Pt", "Pt", "Pt", "Pt", "Pt", "Pt", "Pt", "Pt", "Pt", "Pt", "Hf", "Hf", "Pt", "Pt", "Pt", "Pt", "Pt", "Pt", "Hf", "Hf", "Pt", "Pt", "Pt", "Pt", "Hf", "Hf", "Pt", "Pt", "Hf", "Hf", "Pt", "Pt", "Pt", "Pt", "Pt", "Pt", "Pt", "Pt", "Pt", "Pt", "Pt", "Pt", "Hf", "Hf", "Pt", "Pt", "Pt", "Pt"], "cartesian_positions_angstrom": [[-10.798, 5.019, -16.695], [-0.764, 2.075, -16.695], [-10.821, 2.164, -16.816], [-0.788, 4.93, -16.816], [-3.112, 3.492, -16.406], [-13.145, 3.602, -16.406], [-13.116, 0.762, -16.387], [-3.083, 0.656, -16.387], [-8.124, 2.112, -16.311], [-18.157, 4.982, -16.311], [-8.112, 5.012, -16.343], [-18.146, 2.082, -16.343], [-15.445, 5.041, -15.988], [-5.412, 2.053, -15.988], [-15.461, 2.182, -15.924], [-5.428, 4.912, -15.924], [-9.688, 3.68, -14.555], [-19.721, 3.414, -14.555], [-11.987, 2.174, -14.304], [-1.954, 4.92, -14.304], [-12.062, 5.04, -14.179], [-2.029, 2.055, -14.179], [-19.725, 0.624, -14.078], [-9.692, 0.795, -14.078], [-17.043, 0.77, -14.121], [-7.01, 0.649, -14.12], [-17.067, 3.589, -14.141], [-7.034, 3.505, -14.141], [-4.353, 3.394, -13.842], [-14.386, 3.701, -13.842], [-14.308, 0.794, -13.788], [-4.275, 0.624, -13.788], [-18.422, 2.246, -12.558], [-8.388, 4.848, -12.558], [-5.905, 2.054, -12.451], [-15.938, 5.04, -12.451], [-9.854, 2.596, -12.172], [-19.889, 4.498, -12.173], [-11.883, 4.004, -11.948], [-1.851, 3.091, -11.948], [-13.734, 2.333, -11.958], [-3.702, 4.762, -11.958], [-18.042, 1.524, -10.134], [-8.008, 5.569, -10.134], [-6.099, 1.458, -10.058], [-16.132, 5.637, -10.058], [-9.963, 1.329, -10.041], [-19.997, 0.089, -10.041], [-1.97, 1.512, -10.026], [-12.003, 5.582, -10.026], [-14.083, 1.27, -9.864], [-4.05, 0.149, -9.864], [-18.071, 2.84, -8.05], [-8.038, 4.254, -8.05], [-6.037, 2.867, -8.036], [-10.011, 2.794, -8.051], [-16.07, 4.227, -8.036], [-20.044, 4.301, -8.051], [-14.031, 2.844, -7.996], [-1.967, 2.877, -8.004], [-3.998, 4.251, -7.996], [-12.0, 4.217, -8.004], [-14.047, 1.419, -6.02], [-10.033, 1.419, -6.02], [-6.02, 1.419, -6.02], [-2.007, 1.419, -6.02], [-18.06, 1.419, -6.02], [-12.04, 0.0, -6.02], [-8.027, 0.0, -6.02], [-4.013, 0.0, -6.02], [0.0, 0.0, -6.02], [-16.053, 0.0, -6.02], [-12.04, 4.257, -4.013], [-8.027, 4.257, -4.013], [-4.013, 4.257, -4.013], [0.0, 4.257, -4.013], [-16.053, 4.257, -4.013], [-10.033, 2.838, -4.013], [-6.02, 2.838, -4.013], [-2.007, 2.838, -4.013], [-18.06, 2.838, -4.013], [-14.047, 2.838, -4.013], [-10.033, 1.419, -2.007], [-6.02, 1.419, -2.007], [-2.007, 1.419, -2.007], [-18.06, 1.419, -2.007], [-14.047, 1.419, -2.007], [-8.027, 0.0, -2.007], [-4.013, 0.0, -2.007], [0.0, 0.0, -2.007], [-16.053, 0.0, -2.007], [-12.04, 0.0, -2.007], [-8.027, 4.257, 0.0], [-4.013, 4.257, 0.0], [0.0, 4.257, 0.0], [-16.053, 4.257, 0.0], [-12.04, 4.257, 0.0], [-6.02, 2.838, 0.0], [-2.007, 2.838, 0.0], [-18.06, 2.838, 0.0], [-14.047, 2.838, 0.0], [-10.033, 2.838, 0.0], [-6.02, 1.419, 2.007], [-2.007, 1.419, 2.007], [-18.06, 1.419, 2.007], [-14.047, 1.419, 2.007], [-10.033, 1.419, 2.007], [-4.013, 0.0, 2.007], [0.0, 0.0, 2.007], [-16.053, 0.0, 2.007], [-12.04, 0.0, 2.007], [-8.027, 0.0, 2.007], [-4.013, 4.257, 4.013], [0.0, 4.257, 4.013], [-16.053, 4.257, 4.013], [-12.04, 4.257, 4.013], [-8.027, 4.257, 4.013], [-2.007, 2.838, 4.013], [-18.06, 2.838, 4.013], [-14.047, 2.838, 4.013], [-10.033, 2.838, 4.013], [-6.02, 2.838, 4.013], [-2.007, 1.419, 6.02], [-18.06, 1.419, 6.02], [-14.047, 1.419, 6.02], [-10.033, 1.419, 6.02], [-6.02, 1.419, 6.02], [0.0, 0.0, 6.02], [-16.053, 0.0, 6.02], [-12.04, 0.0, 6.02], [-8.027, 0.0, 6.02], [-4.013, 0.0, 6.02], [-8.044, 4.252, 8.001], [-0.041, 4.218, 8.009], [-10.074, 2.875, 8.009], [-18.077, 2.842, 8.001], [-12.065, 4.301, 8.055], [-16.038, 4.229, 8.042], [-2.032, 2.792, 8.056], [-6.005, 2.865, 8.042], [-4.004, 4.255, 8.055], [-14.038, 2.838, 8.056], [-7.995, 0.146, 9.876], [-18.028, 1.271, 9.876], [-0.041, 5.58, 10.036], [-10.074, 1.513, 10.036], [-12.114, 0.086, 10.052], [-2.081, 1.33, 10.052], [-15.979, 5.636, 10.072], [-5.946, 1.457, 10.071], [-4.035, 5.567, 10.145], [-14.067, 1.525, 10.146], [-8.348, 4.762, 11.973], [-18.383, 2.328, 11.974], [-0.162, 4.004, 11.966], [-10.194, 3.087, 11.966], [-12.222, 4.5, 12.193], [-2.19, 2.592, 12.191], [-6.146, 2.051, 12.469], [-16.18, 5.038, 12.469], [-13.698, 2.242, 12.579], [-3.665, 4.847, 12.578], [-7.781, 0.622, 13.808], [-17.814, 0.792, 13.808], [-17.736, 3.699, 13.861], [-7.702, 3.39, 13.86], [-15.055, 3.586, 14.161], [-5.021, 3.503, 14.161], [-5.045, 0.646, 14.142], [-15.079, 0.768, 14.142], [-12.397, 0.619, 14.098], [-2.363, 0.795, 14.097], [-10.027, 2.052, 14.201], [0.006, 5.037, 14.201], [-10.1, 4.916, 14.328], [-0.068, 2.172, 14.327], [-2.369, 3.678, 14.576], [-12.402, 3.411, 14.576], [-16.663, 2.18, 15.946], [-6.63, 4.909, 15.946], [-16.679, 5.039, 16.01], [-6.646, 2.05, 16.01], [-3.946, 5.01, 16.367], [-13.979, 2.078, 16.367], [-3.934, 2.11, 16.335], [-13.968, 4.978, 16.335], [-8.974, 0.654, 16.41], [-19.008, 0.76, 16.41], [-8.946, 3.489, 16.429], [-18.98, 3.6, 16.429], [-1.237, 2.161, 16.84], [-11.27, 4.927, 16.84], [-11.294, 2.072, 16.72], [-1.261, 5.016, 16.72], [-15.58, 3.538, 18.197], [-5.55, 0.656, 18.218], [-15.584, 0.756, 18.218], [-5.547, 3.551, 18.197], [-12.893, 0.693, 18.575], [-2.862, 3.565, 18.569], [-12.895, 3.523, 18.569], [-2.86, 0.72, 18.575], [-7.87, 4.942, 18.604], [-17.904, 2.146, 18.604], [-7.872, 2.102, 18.62], [-17.905, 4.986, 18.62], [-10.202, 0.66, 18.978], [-0.171, 3.55, 18.976], [-10.204, 3.538, 18.976], [-0.169, 0.752, 18.978], [-14.521, 2.121, 20.362], [-4.488, 4.967, 20.362], [-14.514, 4.956, 20.399], [-4.48, 2.132, 20.399], [-11.821, 4.945, 20.797], [-1.788, 2.144, 20.797], [-6.804, 3.544, 20.798], [-16.838, 0.706, 20.798], [-11.821, 2.108, 20.798], [-1.788, 4.98, 20.798], [-6.804, 0.706, 20.798], [-16.838, 3.544, 20.798], [-9.128, 4.956, 21.196], [-19.162, 2.132, 21.196], [-9.121, 2.121, 21.233], [-19.154, 4.967, 21.233], [-13.439, 0.66, 22.617], [-3.404, 3.55, 22.619], [-13.437, 3.538, 22.619], [-3.406, 0.752, 22.617], [-10.746, 3.523, 23.026], [-0.715, 0.72, 23.02], [-10.748, 0.693, 23.02], [-0.713, 3.565, 23.026], [-5.738, 2.146, 22.991], [-15.771, 4.942, 22.991], [-5.736, 4.986, 22.976], [-15.769, 2.102, 22.976], [-8.061, 3.537, 23.397], [-18.09, 0.656, 23.376], [-8.057, 0.756, 23.376], [-18.094, 3.551, 23.397]]}}], "notes_on_the_results": {"notes": ["the search could add or remove atoms at the chemical potentials given, as if from a reservoir, and the interface energy includes what that gained; had the two crystals been their only source, with pure elements left over, the same cells would give 1.19 J/m², or less if those elements reacted in turn"]}, "run_times": ["structure search with the learned potential PET-MAD, 2 runs (242 to 274 atoms): 803 to 1,094 s each on 16 vCPUs (Intel Xeon).", "r²SCAN relaxation in our DFT code, 2 runs (242 to 274 atoms): 383 to 728 s each on 60 vCPUs (AMD EPYC).", "r²SCAN single point in our DFT code (274 atoms): 4,267 s on 60 vCPUs (AMD EPYC).", "r²SCAN single point in our DFT code (242 atoms): 479 s on 60 vCPUs (AMD EPYC)."]}